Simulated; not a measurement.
{"formula": "RhPd3Ge4", "space_group": "Pm", "property": "Bader charges", "method": {"name": "r²SCAN, with Bader's analysis of the density", "program": "our DFT code", "known_error": "In our tests on over 100 crystals, our DFT code's and VASP's mean charges of an element differed by 0.01 e in the median, and by about 0.3 e at most, in perchlorates, where our DFT code's match a calculation with all the electrons."}, "notes": ["A Bader charge is not an oxidation state: in a salt it's usually smaller, and in an alloy it also counts how the atoms share the space.", "Our own script averages the atoms' charges, and gives any maximum of the density on a bond between two like atoms of a non-metal or metalloid to those atoms.", "Electrons between the atoms, as in an electride, count as an atom's unless the density has a maximum there."], "structure": {"cell": {"a": 5.731, "b": 3.508, "c": 6.298, "beta": 90.19}, "sites": [["Rh", "1a", 0, 0, 0], ["Pd", "1a", 0.4977, 0, 0.1189], ["Pd", "1b", 0.0043, 0.5, 0.6148], ["Pd", "1b", 0.502, 0.5, 0.503], ["Ge", "1a", 0.3129, 0, 0.7374], ["Ge", "1a", 0.8202, 0, 0.3793], ["Ge", "1b", 0.1812, 0.5, 0.2275], ["Ge", "1b", 0.6992, 0.5, 0.8909]], "relaxed_in": "r²SCAN", "starting_structure": "a calculated one from the Open Quantum Materials Database"}, "values": {"mean_charges_e": {"Rh": -0.44, "Pd": -0.36, "Ge": 0.38}, "mean_basin_volumes_Å3": {"Rh": 16.8, "Pd": 16.9, "Ge": 14.8}}, "ground_state": {"method": "r²SCAN", "program": "our DFT code", "energy_above_hull_meV_per_atom": 0, "magnetic_order": "none"}, "run_times": {"this_property": ["Our DFT code, r²SCAN single point with Bader charges (8 atoms, 672 k-points): 24 s on 16 vCPUs (AMD EPYC)."]}}